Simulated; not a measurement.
{"step": "Al(C2H5)I2* → Al(C2H5)I* + I*", "face": "θ-CuAl₂(101)", "about": "Part of a network of reactions for the thermal atomic layer deposition of CuAl2 on itself. The slab was cut from the crystal at rev-vdW-DF2's lattice (a = 6.044, c = 4.870 Å), and is 6.3 Å thick, with its lowest 42% of atoms held and Al and Cu outermost. In rev-vdW-DF2 its surface energy is 20% above that of the lowest face that was tried, (001), at chemical potentials midway between those of the film's equilibria with its two neighbouring solids. In rev-vdW-DF2's tests of this slab with Cl, CO and an adatom, a finer k-mesh than the energies' moved an energy of adsorption by up to 0.03 eV (2.5%), a wider cell (where the site was the same) by 0.01 eV (1.1%), and more held layers by 0.11 eV (10.4%), where the percentages are of those energies' mean size. By rev-vdW-DF2's static energies this ending would take up more Al even at the film's Al-poor limit, so a lone fragment here binds to a face that would probably be partly covered. The film is taken to be this form of the crystal, though it may grow in another, or be amorphous.", "method": "Plane-wave PAW DFT in our DFT code. rev-vdW-DF2 made the structures and vibrations, from starts that learned potentials proposed, and r²SCAN+rVV10, optB88-vdW and RPBE are single points on those structures. optB88-vdW is close kin to rev-vdW-DF2, so their agreement shows little, and RPBE has no dispersion, so it binds large fragments too weakly. A star marks what is adsorbed. Each fragment is alone in its cell on a clean face, where a film that grows is crowded and rough. Energies are electronic, with no zero-point energy unless they say so. The slab is Al48Cu24, with its lowest 30 atoms held, in a cell of 1.41 nm² by 25 Å, with a dipole correction. Its k-mesh is 2×2 shifted for structures and 3×3 shifted for energies, which are extrapolated from a Gaussian smearing of 0.2 eV. Each energy had a search for lower electronic states. rev-vdW-DF2's also tested for a magnet, and the other methods have spin only where it found one. Wavenumbers are with the slab held still, so by the reduced mass the stretch of a bond to one of its atoms is too low, by up to about half where that atom is much the lighter. Reactants and products are each at their lowest found, and apart, from runs that aren't among those timed here. Free molecules and solids were relaxed in rev-vdW-DF2 too, in cells and meshes of their own, and each method has one cutoff for them and the slab. Atoms count as bonded within 1.22 times the sum of their covalent radii plus 0.1 Å, and hollows of different stacking aren't told apart.", "search": "The learned potential PET-MAD began 18 scans and 40 guesses with the bonds half made, and refined the lowest, which it also tried at 24 other places. Another learned potential climbed from 32 copies of the lowest tops. DFT tried 3 of the lowest paths, and a lower one may exist. Moves between sites and conformers are taken to be faster than the step. One calculator jumped between all these structures, which is the likely cause of any warning on its trajectory's energy.", "known_errors": ["Against 15 barriers of small molecules on Ru, Rh, Ir and NiAl, derived from measurements (three are those of functionals that match molecular beams, one of them RPBE), the mean absolute error was 0.41 eV (46% of the mean size) in rev-vdW-DF2, 0.50 (55%) in r²SCAN+rVV10, 0.35 (39%) in optB88-vdW and 0.16 (18%) in RPBE. On average rev-vdW-DF2 put the 7 from the gas 0.56 eV (77%) too low, the 5 splittings on the surface 0.29 eV (31%) too low and the 3 recombinations 0.28 eV (22%) too high. In rev-vdW-DF2, 29 differences between them of over 0.2 eV (0.87 on average) were 58% off, and 86% had the right sign. So rev-vdW-DF2 missed our pass mark (0.2 eV and 25%, with differences under 50% off and 85% right in sign). RPBE met it. Trends between faces are barely tested. No measured case had a halogen, a precursor or a large ligand, or was on Mo or a silicide.", "In all 26 whole reactions that were checked against tabulated enthalpies (of metal halides, carbonyls and RuO₄), all four methods put the way from the gaseous precursor to the film too far uphill, by a mean 1.6 to 1.9 eV a molecule (47% to 57% of the mean size). Their spread doesn't show this error, and how it's shared among the steps is unknown.", "A random 162 steps were searched again on PET-MAD alone, about three times as hard and from another seed. In rev-vdW-DF2 its top was over 0.1 eV lower (about 14% of a typical barrier) in 24, and that much higher in 11. Only 10 of the lower ones were converged saddles that lead to the products, and those were at most 0.5 eV lower.", "As a test of the program alone, VASP made r²SCAN+rVV10 single points on the same structures for 1099 steps of smaller fragments without spin. Its barriers differed from our DFT code's by a mean 0.004 eV (0.6% of their mean size), and by at most 0.03."], "outcome": "The top is a saddle that was converged on DFT's forces, with a negative curvature along its mode. DFT relaxations from its two sides gave the structures before and after it. Those could stop at 0.05 eV/Å, so either may be a shelf and no true minimum.", "top_above_the_reactants_eV": {"rev-vdW-DF2": 0.0, "r²SCAN+rVV10": -0.01, "optB88-vdW": 0.01, "RPBE": -0.01, "range": "0.02 eV, of values near zero (0.02 eV without RPBE)"}, "top_above_the_free_molecule_eV": {"rev-vdW-DF2": -1.84, "r²SCAN+rVV10": -2.1, "optB88-vdW": -1.87, "RPBE": -0.78, "range": "1.32 eV, 80% of their mean size (0.26 eV without RPBE)", "signs": "agree"}, "reaction_energy_eV": {"rev-vdW-DF2": -0.06, "r²SCAN+rVV10": -0.12, "optB88-vdW": -0.05, "RPBE": -0.11, "range": "0.07 eV, of values near zero (0.07 eV without RPBE)", "signs": "agree"}, "rates": {"about": "By transition-state theory, at kT/h over the highest in free energy of the top and the two sides, with no tunnelling, diffusion or count of equivalent paths. Where two fragments meet, a constant is per site, and is to be multiplied by both coverages. The adsorbate's atoms vibrate harmonically on a rigid slab, with imaginary modes and those under 50 cm⁻¹ raised to that, which understates the entropy of what is loosely bound.", "°C": [200, 300, 400], "forward": {"rev-vdW-DF2_zero_point_change_to_the_top_eV": 0.0, "rev-vdW-DF2_prefactor_over_the_top_at_300_°C_per_s": "1.9e+12", "log10_rate_constant_per_s": {"rev-vdW-DF2": [12.3, 12.3, 12.3], "r²SCAN+rVV10": [12.4, 12.4, 12.4], "optB88-vdW": [12.2, 12.2, 12.2], "RPBE": [12.4, 12.4, 12.3], "range": [0.2, 0.2, 0.2], "range_without_RPBE": [0.2, 0.2, 0.2]}}, "backward": {"rev-vdW-DF2_zero_point_change_to_the_top_eV": 0.0, "rev-vdW-DF2_prefactor_over_the_top_at_300_°C_per_s": "2.0e+12", "log10_rate_constant_per_s": {"rev-vdW-DF2": [11.6, 11.7, 11.8], "r²SCAN+rVV10": [11.2, 11.4, 11.5], "optB88-vdW": [11.8, 11.9, 11.9], "RPBE": [11.2, 11.4, 11.5], "range": [0.6, 0.5, 0.4], "range_without_RPBE": [0.6, 0.5, 0.4]}}, "from_the_gas": {"about": "Of an ideal gas that is trapped at every collision, and then either leaves or takes this step, on 15 sites a nm².", "collisions_per_site_and_s_at_10_Pa": [4600.0, 4200.0, 3800.0], "log10_chance_per_collision": {"rev-vdW-DF2": [0.0, 0.0, 0.0], "r²SCAN+rVV10": [0.0, 0.0, 0.0], "optB88-vdW": [0.0, 0.0, 0.0], "RPBE": [0.0, 0.0, -0.2], "range": [0.0, 0.0, 0.2], "range_without_RPBE": [0.0, 0.0, 0.0]}}}, "in_rev-vdW-DF2": {"apart": {"Al(C2H5)I2*": "Al to 1 Al and 1 Cu; I to 1 Al (×2)", "Al(C2H5)I*": "Al to 1 Al and 1 Cu; I to 1 Al", "I*": "I to 1 Al and 1 Cu"}, "along_the_path": {"before": {"eV_against_the_top_on_the_structures_mesh": 0.0, "parting_Al1–I10_Å": 2.92, "bonded": "Al to 1 Al and 1 Cu; I to 1 Al (×2)"}, "top": {"eV_against_the_top_on_the_structures_mesh": 0.0, "parting_Al1–I10_Å": 3.12, "bonded": "Al to 1 Al and 1 Cu; I to 1 Al (×2)"}, "after": {"eV_against_the_top_on_the_structures_mesh": -0.09, "parting_Al1–I10_Å": 4.22, "bonded": "Al to 1 Al and 1 Cu; I to 1 Al; I to 1 Al and 1 Cu"}}, "at_the_top": {"bonds_to_the_slab_Å": {"Al1–Cu(s)": [2.35], "Al1–Al(s)": [3.15], "I9–Al(s)": [3.09], "I10–Al(s)": [2.66]}, "own_bonds_Å": {"Al1–C2": 1.97, "C2–C5": 1.53, "Al1–I9": 2.67, "Al1–I10": 3.12}, "bader_charge_e": -0.18, "bader_charges_e": {"Al1": 1.85, "C2": -0.65, "C5": 0.03, "I9": -0.69, "I10": -0.66}, "work_function_eV": {"clean": 4.6, "with_it": 4.55}, "d_band_centre_of_the_bonded_atoms_when_clean_eV": -3.3, "largest_move_of_a_slab_atom_Å": 0.24, "wavenumbers_cm-1": "19i 20 22 25 44 53 66 71 107 113 171 213 251 275 585 610 897 926 976 1150 1207 1359 1388 1435 1450 2911 2923 2959 2972 2984", "structure_Å": "Al1 0.00 0.00 1.95; C2 0.72 1.02 3.48; H3 1.81 1.08 3.35; H4 0.54 0.43 4.40; C5 0.11 2.42 3.60; H6 0.51 2.97 4.47; H7 0.32 3.03 2.71; H8 -0.99 2.38 3.72; I9 -2.35 -1.10 2.59; I10 1.97 -2.38 2.37; Cu(s) 0.20 0.24 -0.38; Al(s) 1.83 -1.51 -0.13; Al(s) -4.03 -1.42 0.01"}}, "notes": ["No barrier was sought between the gas and its adsorbed state."], "run_times": ["a search for a fragment's poses with the learned potential PET-MAD (82 atoms): 703 s on 16 vCPUs (AMD EPYC).", "a search for a step's saddles with the learned potential PET-MAD (82 atoms): 487 s on 16 vCPUs (AMD EPYC).", "rev-vdW-DF2 search for a saddle and its ends in our DFT code, with the learned potential PET-MAD choosing the steps, 2 runs (82 atoms): 519 to 541 s each on 16 vCPUs (AMD EPYC, Intel Xeon).", "rev-vdW-DF2 relaxation of a slab in our DFT code (72 atoms): 53 s on 16 vCPUs (Intel Xeon).", "rev-vdW-DF2 single point on a slab in our DFT code, with a search for lower electronic states, 3 runs (72 to 82 atoms): 18 to 295 s each on 16 vCPUs (AMD EPYC, Intel Xeon).", "r²SCAN+rVV10 single point on a slab in our DFT code, with a search for lower electronic states, 2 runs (72 to 82 atoms): 167 to 322 s each on 16 vCPUs (AMD EPYC, Intel Xeon).", "optB88-vdW single point on a slab in our DFT code, with a search for lower electronic states, 2 runs (72 to 82 atoms): 32 to 87 s each on 16 vCPUs (Intel Xeon).", "RPBE single point on a slab in our DFT code, with a search for lower electronic states, 2 runs (72 to 82 atoms): 27 to 62 s each on 16 vCPUs (AMD EPYC, Intel Xeon).", "searches for saddles and their ends with a learned potential, and not DFT (82 atoms): 17 s on one shared H100.", "rev-vdW-DF2 force constants of an adsorbate by finite differences in our DFT code, 2 runs (82 atoms): 483 to 516 s each on 16 vCPUs (Intel Xeon)."]}